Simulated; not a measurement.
{"formula": "SrZnSnSe4", "space_group": "Ama2", "property": "piezoelectric response", "method": {"name": "r²SCAN+rVV10, from the Berry phases and stresses of strained cells, the Born charges and the vibrations at Γ, at 0 K, with the response to a field in r²SCAN", "program": "dft", "known_error": "In our tests of r²SCAN on three crystals like wurtzite, d₃₃ was 2 to 20% from the measured one, and a soft crystal's coefficients, or those whose electrons' and atoms' parts largely cancel, can be much further off."}, "notes": ["The coefficients are the independent ones of one domain, in Voigt's notation, with x along a and y in the plane of a and b. e is for a held strain, and d for a free crystal. Both change sign in the inverted crystal.", "The values leave out spin–orbit coupling.", "The remaining notes are on the crystal's structure and ground state.", "The gap in r²SCAN+rVV10 is typically 20 to 30% too narrow, by our tests."], "caution": "Some of these results are doubtful; see the notes after them.", "structure": {"cell": {"a": 10.876, "b": 10.957, "c": 6.569}, "sites": [["Sr", "4a", 0, 0, 0], ["Zn", "4b", 0.25, 0.1503, 0.4306], ["Sn", "4b", 0.25, 0.2791, 0.9977], ["Se", "4b", 0.25, 0.0852, 0.7785], ["Se", "4b", 0.25, 0.4486, 0.7447], ["Se", "8c", 0.075, 0.2516, 0.2522]], "relaxed_in": "r²SCAN+rVV10", "starting_structure": "a calculated one, made by putting other elements into a structure from the Materials Project or the Crystallography Open Database and relaxing it with the learned potential PET-OMat"}, "values": {"largest_longitudinal_e_C_per_m2": 0.15, "largest_longitudinal_d_pC_per_N": 2.6, "largest_shear_d_pC_per_N": 5.1, "size_of_hydrostatic_d_pC_per_N": 1.5, "largest_longitudinal_g_mV_m_per_N": 26.8, "largest_thickness_coupling_k2_percent": 0.3, "largest_shear_thickness_coupling_k2_percent": 0.7, "largest_clamped_film_e31f_C_per_m2": 0.13, "largest_harvesting_figure_GPa": 0.16, "e_C_per_m2": {"e15": 0.06, "e24": -0.13, "e31": -0.03, "e32": -0.11, "e33": -0.02}, "d_pC_per_N": {"d15": 3.6, "d24": -5.1, "d31": 0.2, "d32": -1.8, "d33": 0.1}, "elastic_constants_GPa": {"C11": 55.4, "C12": 21.2, "C13": 23.1, "C22": 65.2, "C23": 20.9, "C33": 84.8, "C44": 26.0, "C55": 16.5, "C66": 13.6}}, "ground_state": {"method": "r²SCAN+rVV10", "program": "dft", "energy_above_hull_meV_per_atom": 12, "magnetic_order": "none"}, "notes_on_the_results": {"notes": ["The longitudinal e is largest in size along (x, y, z) = (0.00, 0.80, 0.59), at −0.15 C/m². Of that, +0.29 comes from the electrons with the atoms held, and −0.44 from the atoms' shifts.", "A plate's most nearly longitudinal thickness vibration has a coupling k² of up to 0.3%, with the plate's normal along (x, y, z) = (0.00, 0.83, 0.55). Along it, the static permittivity with the cell held is 10.9, and the stiffness against stretching is 70 GPa. A shear thickness vibration's k² is up to 0.7%, with the normal along b. Its motion is along (x, y, z) = (0.00, 0.00, 1.00), with an e of 0.13 C/m² in size and a stiffness at zero field of 26.0 GPa. The static permittivity along that normal is 11.0.", "In a film that its substrate holds in the plane, the transverse coefficient e₃₁,f, which is the charge on its faces for a stretch in the plane, is up to 0.13 C/m² in size, with the film's normal along (x, y, z) = (0.00, 0.88, 0.48). With that normal, e₃₁,f is +0.13 C/m² for a stretch along (x, y, z) = (0.00, −0.48, 0.88), against +0.03 for one across that. Of the +0.13, −0.33 comes from the electrons with the atoms held, and +0.46 from the atoms' shifts. The harvesting figure e₃₁,f²/ε is up to 0.16 GPa, with the normal along (x, y, z) = (0.00, 0.88, 0.48), where the film's relative permittivity is 11.0.", "In size, the largest longitudinal d is 2.6 pC/N, along (x, y, z) = (0.00, 0.82, 0.57). The largest voltage coefficient g of a plate with electrodes on its faces, which is d over the free crystal's permittivity, both along its normal, is 26.8 mV m/N, along (x, y, z) = (0.00, 0.82, 0.58). The largest shear coefficient of any cut is 5.1 pC/N in size, with the field along b, and the shear in a plane that contains the field. The hydrostatic coefficient, which is the polarisation that an equal pressure on all sides gives, is 1.5 pC/N in size. For a field along the polar axis, in whichever sense gives the larger result, the least of the three principal strain coefficients is −0.2 pC/N. That is no further from zero than its error of 0.8 pC/N, so its sign isn't settled."]}, "run_times": {"this_property": ["r²SCAN+rVV10 finite-difference Γ-point phonons with their ground state (14 atoms, 48 k-points): 2.2 min on 16 vCPUs (AMD EPYC).", "r²SCAN DFPT permittivity and Born charges with their ground state (14 atoms, 48 k-points, further k-points of its own for the field's response): 88 s on 4 vCPUs (AMD EPYC 9R45).", "r²SCAN+rVV10 single point with Berry-phase polarisation, 7 runs (14 atoms, 48 k-points): 31 to 39 s each on 4 vCPUs (AMD EPYC), summing to 4.0 min.", "Together these used 57 vCPU-minutes."]}}